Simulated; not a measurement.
{"formula": "K3Bi", "space_group": "P6_3/mmc", "property": "band gap under pressure", "method": {"name": "r²SCAN+rVV10, from cells of slightly less and more volume with the shape and atoms relaxed, at 0 K", "program": "dft", "known_error": "In our tests of r²SCAN on nine mostly stiff crystals without moments, the gap's dE/d ln V was on average 1.0 eV from the measured one and its dE/dP 7 meV per GPa, though a soft crystal's error per GPa can be many times that."}, "notes": ["The remaining notes are on the crystal's structure and ground state.", "The ground state's two gaps alone don't show whether spin–orbit coupling has inverted the bands.", "Without spin–orbit coupling, the gap in r²SCAN+rVV10 of a compound of Pb, Bi or Po can be far wider than the real one, as it is in PbTe and Bi₂Te₃.", "With spin–orbit coupling a gap in r²SCAN+rVV10 is usually too narrow, unless the bands are inverted, so it needn't be nearer the real one than the gap without."], "caution": "Some of these results are doubtful; see the notes after them.", "structure": {"cell": {"a": 6.127, "c": 10.858}, "sites": [["K", "2b", 0, 0, 0.25], ["K", "4f", "1/3", "2/3", 0.5827], ["Bi", "2c", "1/3", "2/3", 0.25]], "relaxed_in": "r²SCAN+rVV10", "starting_structure": "a measured one from the Crystallography Open Database"}, "values": {"gap_slope_with_pressure_meV_per_GPa": 109, "gap_slope_with_log_volume_eV": -1.37, "least_direct_gap_slope_with_log_volume_eV": -1.55, "hydrostatic_bulk_modulus_GPa": 12.5}, "ground_state": {"method": "r²SCAN+rVV10", "program": "dft", "energy_above_hull_meV_per_atom": 0, "band_gap_eV": 0.44, "band_gap_with_spin_orbit_eV": 0.06, "magnetic_order": "none"}, "notes_on_the_results": {"notes": ["With 2% less and more volume (steps of 0.02 in ln V), and the shape and atoms relaxed, the pressure changes by +0.26 and −0.24 GPa, which is a bulk modulus of 12.5 GPa. Each 1% of volume changes a by 0.31% and c by 0.37%.", "The r²SCAN+rVV10 gap changes by +26 meV when squeezed and by −29 meV when stretched, so dE/d ln V is −1.37 eV and dE/dP is 109.3 meV per GPa.", "The least direct gap changes by +29 meV when squeezed and by −33 meV when stretched, so its dE/d ln V is −1.55 eV and its dE/dP is 123.7 meV per GPa.", "Spin–orbit coupling more than halves the gap in r²SCAN+rVV10, so these values, which leave it out, may be far off."]}, "run_times": {"this_property": ["r²SCAN+rVV10 relaxation in a fixed cell, 5 runs (8 atoms, 144 k-points): from 6 s (1 step) to 10 s (3 steps) on 16 vCPUs (AMD EPYC), summing to 38 s.", "r²SCAN+rVV10 single point with band energies, 3 runs (8 atoms, 75 k-points): from 15 s (bands at 35 k-points) to 15 s (bands at 36 k-points) on 4 vCPUs (AMD EPYC), summing to 45 s.", "Together these used 13 vCPU-minutes."]}}